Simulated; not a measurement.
{"formula": "Tl2MnBr4Cl", "space_group": "P4/mmm", "property": "relaxed structure and formation energy", "method": {"name": "r²SCAN+U+rVV10 (U = 1.7 eV on Mn)", "program": "our DFT code", "known_error": "On oxides and halides with a U in our tests, it missed measured formation enthalpies by 0.03 eV per atom and volumes by 2% on average. Its competing phases and elements may have used any of our builds. Put on one zero, their energies agreed within 0.13 meV per atom in nine of ten, but about one magnetic run in fifty ended in another state."}, "notes": ["A learned potential took the relaxation's first steps, and DFT finished it. No distortion of lower symmetry was looked for, except any that an order of spins or orbitals brings, so the crystal may be unstable against one.", "The values with spin–orbit coupling rest on a further run, with no atom moved and the spins started along c. All the others leave it out. In our tests on six compounds, our DFT code and VASP differed by 0.01 eV per atom on average in the coupling's effect on the formation energy.", "The hull is built from a list of measured and predicted phases of these elements, in the same method. Most of those were relaxed by a learned potential and then loosely by DFT, which in a few left the potential's cell as it was.", "The energies of the metals with a U, and of O₂, F₂ and Cl₂, each have a shift that is fitted to measured formation enthalpies.", "The states at the Fermi level are averaged over about 0.1 eV.", "The formation energy is relative to hcp Tl, Mn's fitted energy, solid Br₂ and Cl₂'s fitted energy.", "Our list of phases has no other structure of this formula, so none was compared.", "r²SCAN+U+rVV10 can choose the wrong magnetic order, or give one to a crystal that really has none."], "caution": "Some of these results are doubtful; see the notes after them.", "values": {"formation_energy_eV_per_atom": -0.984, "energy_above_hull_meV_per_atom": 77, "band_gap_eV": 0.0, "states_at_fermi_level_per_eV_per_atom": 0.16, "unenhanced_sommerfeld_coefficient_mJ_per_K2_per_mol_of_atoms": 0.37, "density_g_per_cm3": 5.46, "volume_Å3_per_atom": 31.13, "magnetic_order": "ferromagnetic", "kind_of_order_is_decided_in_this_method": true, "net_moment_μB_per_formula_unit": 4.0, "formation_energy_with_spin_orbit_eV_per_atom": -0.937, "band_gap_with_spin_orbit_eV": 0.0, "states_at_fermi_level_with_spin_orbit_per_eV_per_atom": 0.16, "dimensions_of_bonding": 3, "is_polar": false, "nearest_neighbours_Å": {"Mn–Cl": 2.41, "Mn–Br": 2.54, "Tl–Br": 3.5}, "neighbours": {"Tl": "8 Br at 3.50 Å [distorted TlBr₈ cube]", "Mn": "2 Cl at 2.41 Å and 4 Br at 2.54 Å [MnCl₂Br₄ octahedron]", "Br": "1 Mn at 2.54 Å and 4 Tl at 3.50 Å", "Cl": "2 Mn at 2.41 Å (180° apart)"}, "shortest_distances_of_other_pairs_Å": {"Tl–Cl": 3.59}, "lowest_mixture_of_other_formulas": [{"formula": "Tl2Br3", "space_group": "C2/c", "share_of_atoms": 0.417, "formation_energy_eV_per_atom": -0.826, "structure_is_from": "the Materials Project"}, {"formula": "TlMnBr3", "space_group": "Pnma", "share_of_atoms": 0.312, "formation_energy_eV_per_atom": -1.159, "structure_is_by_analogy": true}, {"formula": "MnCl2", "space_group": "R-3m", "share_of_atoms": 0.188, "formation_energy_eV_per_atom": -1.635, "structure_is_from": "the Materials Project"}, {"formula": "TlBr3", "space_group": "C2/m", "share_of_atoms": 0.083, "formation_energy_eV_per_atom": -0.577, "structure_is_by_analogy": true}], "energy_above_that_mixture_meV_per_atom": 77}, "structure": {"cell": {"a": 7.182, "c": 4.828}, "sites": [["Tl", "2e", 0, 0.5, 0.5], ["Mn", "1a", 0, 0, 0], ["Br", "4j", 0.25, 0.25, 0], ["Cl", "1b", 0, 0, 0.5]], "relaxed_in": "r²SCAN+U+rVV10 (U = 1.7 eV on Mn)", "before_relaxation": {"source": "a calculated one, made by putting other elements into a structure from the Materials Project or the Crystallography Open Database and relaxing it with the learned potential PET-OMat", "space_group": "P4/mmm", "cell": {"a": 7.382, "c": 4.921}, "sites": [["Tl", "2e", 0, 0.5, 0.5], ["Mn", "1a", 0, 0, 0], ["Br", "4j", 0.24, 0.24, 0], ["Cl", "1b", 0, 0, 0.5]]}}, "notes_on_the_results": {"notes": ["Through its 8 Br, Tl shares faces with 2 Tl, edges with 4 Tl and 4 Mn, and corners with 8 Tl. Through its 4 Br and 2 Cl, Mn shares edges with 8 Tl, and corners with 2 Mn (Mn–Cl–Mn 180°).", "The Mn ions lie on a symmetry axis and, by a rough count from the net moment, may have their d level partly filled, and no run started from a Jahn–Teller distortion that alternates from ion to ion. So r²SCAN+U+rVV10 could have missed a gap that needs such a distortion, or an order of the orbitals or charges.", "Occupations of the d shells' natural orbitals, out of 1 for each spin, with U = 1.7 eV on Mn: Mn, majority 1.00 × 3, 0.91, 0.84 and minority 0.20, 0.14, 0.05 × 3.", "The electrons with a U may settle in several states, and this is the lowest that a search found in this cell.", "Its electrons could fill whole bands, but these overlap the next by at least 0.92 eV.", "The crystal comes out as a metal with its U, which suits insulators: a U favours moments, and an order of charges or orbitals that would open a gap can be missed."]}, "run_times": {"relaxation_and_ground_state": ["Our DFT code, r²SCAN+U+rVV10 single point, 14 runs (spin-polarised): from 9 s (8 atoms, 24 k-points, light settings) to 34 s (16 atoms, 3×3×3 k-mesh) on 4 vCPUs (Intel Xeon), summing to 5.0 min.", "Our DFT code, r²SCAN+U+rVV10 single point (32 atoms, 24 k-points, spin-polarised, light settings): 18 s on 16 vCPUs (Intel Xeon).", "Our DFT code, r²SCAN+U+rVV10 search for the lowest filling of the orbitals, 3 runs (spin-polarised, light settings): from 22 s (8 atoms, 8 k-points) to 64 s (16 atoms, 4 k-points) on 4 vCPUs (Intel Xeon), summing to 2.1 min.", "Our DFT code, r²SCAN+U+rVV10 relaxation, 12 runs (spin-polarised): from 11 s (16 atoms, 32 k-points, 6 steps) to 1.8 min (32 atoms, 96 k-points, 4 steps) on 16 vCPUs, summing to 6.9 min.", "Our DFT code, r²SCAN+U+rVV10 single point with band energies, 2 runs (8 atoms, 384 k-points, spin-polarised): 15 s (bands at 3 k-points) and 22 s (bands at 118 k-points) on 16 vCPUs (Intel Xeon).", "Our DFT code, r²SCAN+U+rVV10 single point with density of states (8 atoms, 64 k-points, 512-point k-mesh for the density of states, spin-polarised): 11 s on 16 vCPUs (Intel Xeon).", "Our DFT code, r²SCAN+U+rVV10+SOC single point with density of states (8 atoms, 64 k-points, 512-point k-mesh for the density of states): 30 s on 16 vCPUs (Intel Xeon).", "Together these used 2.7 vCPU-hours."]}}